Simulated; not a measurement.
{"formula": "TiV2Ir", "space_group": "F-43m", "property": "magnetic ground state among collinear orders", "method": {"name": "r²SCAN", "program": "dft", "known_error": "On metals of V to Ni other than oxides and halides in our tests, it told rightly whether a magnet has a net moment or is an antiferromagnet in 82 of 96, made strong magnets' net moments 14% too large on average, and gave moments to 13 of 22 that have no magnetic order. Its competing phases and elements may have used any of our builds. Put on one zero, their energies agreed within 0.13 meV per atom in nine of ten, but about one magnetic run in fifty ended in another state."}, "notes": ["The moments are spins alone, and a site's is that within a sphere whose radius is about 0.4 of its atom's shortest bond.", "A label such as V1 counts that element's sites, in the structure's order.", "The values with spin–orbit coupling rest on a further run, with no atom moved and the spins started along c. All the others leave it out.", "Moments that are too large can reverse the polarisation's sign, as they do in iron.", "In our tests r²SCAN made most magnetic metals' net moments too large, a few by over half. A weak moment can be several times too large, and even a large one may not be real."], "caution": "Some of these results are doubtful; see the notes after them.", "values": {"magnetic_order": "ferrimagnetic", "kind_of_order_is_decided_in_this_method": true, "net_moment_μB_per_formula_unit": 0.86, "magnetisation_T": 0.18, "site_moments_μB": {"V1": -0.82, "V2": 1.41, "Ir": 0.12}, "spin_polarisation_at_fermi_level_percent": -78, "with_spin_orbit": {"sizes_of_spin_moments_μB": {"V": {"from": 0.81, "to": 1.4}}, "net_spin_moment_μB_per_formula_unit": 0.85}, "without_it_on_the_same_k_points": {"sizes_of_spin_moments_μB": {"V": {"from": 0.81, "to": 1.41}}, "net_spin_moment_μB_per_formula_unit": 0.87}, "list_of_orders": [{"order": "the ground state's order (spins opposed in all of the V1–V2 pairs at 2.64 Å and none of the V2–V2 pairs at 4.31 Å)", "energy_meV_per_magnetic_atom": 0}, {"order": "spins opposed in 2/3 of the V2–V2 pairs at 4.31 Å (0.8 μB on only half of the V)", "energy_meV_per_magnetic_atom": 45}, {"order": "spins opposed in half of the V1–V2 pairs at 2.64 Å and 2/3 of the V2–V2 pairs at 4.31 Å (0.2 to 1.0 μB on V)", "energy_meV_per_magnetic_atom": 45}]}, "structure": {"cell": {"a": 6.093}, "sites": [["Ti", "4a", 0, 0, 0], ["V", "4b", 0.5, 0.5, 0.5], ["V", "4c", 0.25, 0.25, 0.25], ["Ir", "4d", 0.75, 0.75, 0.75]], "relaxed_in": "r²SCAN", "starting_structure": "a calculated one from the Open Quantum Materials Database"}, "ground_state": {"method": "r²SCAN", "program": "dft", "energy_above_hull_meV_per_atom": 49}, "notes_on_the_results": {"notes": ["By their coarse meshes of k-points, the list's energies can be several meV off.", "The polarisation is averaged over about 0.1 eV, and is negative since it favours the minority spin.", "Another structure of this formula, one from OQMD in space group Ama2, lies 7 meV per atom below the crystal.", "Spins are opposed in all of the V1–V2 pairs at 2.64 Å.", "This is the lowest state found from eight collinear starts. The list's distances and energies, per V, are from rougher runs with fewer k-points, on the structure relaxed from parallel spins. Some spins of a parallel start turned over by themselves, so there is no relaxed parallel state to compare with. The list leaves out further states, from +55 up."]}}